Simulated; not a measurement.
{"formula": "LiMgMoCl6", "space_group": "P-31c", "property": "refractive index and optical absorption", "method": {"name": "r²SCAN+U by independent particles, moved to HSE06's gap, without excitons, local fields, phonons or spin–orbit coupling", "program": "dft", "known_error": "We have no test on magnets, and in our tests on 54 other crystals with direct gaps over 1.2 eV, it missed the refractive index measured below the gap by 3% on average."}, "notes": ["In a magnet one shift for all transitions is crude, and those within an ion's own shell, which colour many such crystals, are missing.", "The onsets share the error of HSE06's gap. In our one test on a magnet of a 4d or 5d metal HSE06's gap was about 2 eV wider than the measured one, and in 44 magnetic insulators of 3d metals it missed by 0.7 eV on average.", "The remaining notes are on the crystal's structure and ground state.", "The gap in r²SCAN+U may be too narrow, but a U on Mo or W can also open a gap in a crystal that is really a metal.", "r²SCAN+U can choose the wrong magnetic order, or give one to a crystal that really has none."], "caution": "Some of these results are doubtful; see the notes after them.", "structure": {"cell": {"a": 6.296, "c": 11.623}, "sites": [["Li", "2b", 0, 0, 0], ["Mg", "2c", "1/3", "2/3", 0.25], ["Mo", "2d", "2/3", "1/3", 0.25], ["Cl", "12i", 0.0025, 0.3479, 0.6298]], "relaxed_in": "r²SCAN+U (U = 2.7 eV on Mo)", "starting_structure": "a calculated one from the Alexandria database"}, "values": {"refractive_index_at_long_wavelengths": 1.89, "electronic_permittivity": 3.57, "refractive_index_at_589_nm": 1.94, "refractive_index_at_589_nm_by_polarisation": {"across c": 1.95, "along c": 1.92}, "birefringence_at_long_wavelengths": 0.028, "birefringence_at_589_nm": 0.032, "abbe_number": 25, "onset_of_direct_absorption_at_1_per_μm_eV": 3.89, "onset_above_band_gap_eV": 0.26, "onset_of_direct_absorption_at_10_per_μm_eV": 4.86, "direct_absorption_at_589_nm_per_μm": 0, "efficiency_of_an_ideal_solar_cell_0.5_μm_thick_by_direct_absorption_percent": 0.2}, "ground_state": {"method": "r²SCAN+U", "program": "dft", "energy_above_hull_meV_per_atom": 12, "magnetic_order": "antiferromagnetic"}, "notes_on_the_results": {"notes": ["Every transition is moved down by 0.13 eV, which makes the least direct gap 3.63 eV, as in HSE06. That is also its band gap.", "The transition across r²SCAN+U's least direct gap is forbidden or nearly so: its Kane energy 2|p|²/m is under 0.01 eV. The first transition at that point whose mean Kane energy is 1 eV or more lies 1.41 eV higher.", "Some polarisation reaches 1 per μm at 3.86 eV, and at 4.11 eV all of them do, a spread of 0.24 eV. By axis, it is first reached at 3.92 eV across c and 3.86 eV along c.", "Up to 11 eV, the mean ε₂, smoothed by 0.1 eV, has a peak of 3.8 at 5.9 eV.", "The order of its spins splits polarisations that the given structure makes alike, so the spread of the onsets is unsure, and the birefringence may owe something to that order."]}, "run_times": {"this_property": ["HSE06 single point with band energies (36 atoms, 12 k-points, bands at 6 k-points, spin-polarised): 1.7 min on 32 vCPUs (Intel Xeon).", "PBEsol+U single point (36 atoms, 4 k-points, spin-polarised): 27 s on 4 vCPUs (Intel Xeon).", "HSE06 single point (36 atoms, 12 k-points, spin-polarised): 79 s on 32 vCPUs (Intel Xeon).", "r²SCAN+U single point with independent-particle optics (36 atoms, 72 k-points, 307 bands, k·p interpolation between the k-points, spin-polarised): 4.1 min on 16 vCPUs (Intel Xeon).", "r²SCAN+U single point with independent-particle optics (36 atoms, 72 k-points, 1 k-point for the optics, 97 empty bands, spin-polarised): 4.3 min on 16 vCPUs (Intel Xeon).", "Together these used 3.9 vCPU-hours."]}}